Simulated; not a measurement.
{"formula": "MgMn2O(PO4)2", "space_group": "Pnma", "property": "electric field gradients and quadrupole couplings", "method": {"name": "r²SCAN+U (U = 1.7 eV on Mn)", "program": "dft", "known_error": "In our tests on 74 crystals, none a known magnet or with a U, 83 quadrupole couplings lay typically 10% from the measured ones, but small ones can be far off, and in four salts with nearly degenerate d orbitals Fe's Mössbauer splittings were mostly 1.6 to 3 times too large."}, "notes": ["The gradients are for atoms at rest. Vzz is the tensor's principal value of largest size. A coupling is the size of eQVzz/h, for the isotope's tabulated quadrupole moment Q (Stone, IAEA, INDC(NDS)-0833, 2021). A site's number counts its element's sites in the structure's order.", "The gradients are those of the magnetic state, whose order, uneven filling of the orbitals or slight distortion can give a site a gradient or an asymmetry that the structure's symmetry forbids. Where it makes a site's atoms differ, the largest is given. An NQR line leaves out the hyperfine field of that order, which would split it.", "The remaining notes are on the crystal's structure and ground state.", "In our tests on oxides, the gap in r²SCAN with a U missed measured ones by 0.5 eV on average, and was about as often too wide as too narrow.", "r²SCAN+U can choose the wrong magnetic order, or give one to a crystal that really has none."], "caution": "Some of these results are doubtful; see the notes after them.", "structure": {"cell": {"a": 14.216, "b": 6.166, "c": 7.303}, "sites": [["Mg", "4c", 0.2248, 0.25, 0.1404], ["Mn", "4a", 0, 0, 0], ["Mn", "4c", 0.1173, 0.25, 0.6446], ["P", "4c", 0.3033, 0.25, 0.5854], ["P", "4c", 0.4277, 0.25, 0.1186], ["O", "4c", 0.0452, 0.25, 0.8795], ["O", "4c", 0.2362, 0.25, 0.756], ["O", "4c", 0.2408, 0.25, 0.4149], ["O", "4c", 0.4764, 0.25, 0.3058], ["O", "4c", 0.4992, 0.25, 0.9669], ["O", "8d", 0.1419, 0.5596, 0.6045], ["O", "8d", 0.1391, 0.5377, 0.0975]], "relaxed_in": "r²SCAN+U (U = 1.7 eV on Mn)", "starting_structure": "a calculated one from the Alexandria database"}, "values": {"sites": {"Mg": {"Vzz_1e21_V_per_m2": 0.75, "asymmetry": 0.07, "isotope": "25Mg", "quadrupole_coupling_size_MHz": 3.62, "highest_NQR_line_MHz": 1.08}, "Mn1": {"Vzz_1e21_V_per_m2": -1.91, "asymmetry": 0.83, "Vzz_axis": "at 48° to its shortest bond (to O)", "isotope": "55Mn", "quadrupole_coupling_size_MHz": 15.2, "highest_NQR_line_MHz": 4.14}, "Mn2": {"Vzz_1e21_V_per_m2": 4.33, "asymmetry": 0.55, "Vzz_axis": "towards a neighbouring O", "isotope": "55Mn", "quadrupole_coupling_size_MHz": 34.6, "highest_NQR_line_MHz": 9.84}, "P1": {"Vzz_1e21_V_per_m2": 1.69, "asymmetry": 0.15}, "P2": {"Vzz_1e21_V_per_m2": -1.15, "asymmetry": 0.78}, "O1": {"Vzz_1e21_V_per_m2": -10.1, "asymmetry": 0.06, "isotope": "17O", "quadrupole_coupling_size_MHz": 6.24, "highest_NQR_line_MHz": 1.87}, "O2": {"Vzz_1e21_V_per_m2": -9.92, "asymmetry": 0.63, "isotope": "17O", "quadrupole_coupling_size_MHz": 6.14, "highest_NQR_line_MHz": 1.73}, "O3": {"Vzz_1e21_V_per_m2": 9.45, "asymmetry": 0.6, "isotope": "17O", "quadrupole_coupling_size_MHz": 5.85, "highest_NQR_line_MHz": 1.65}, "O4": {"Vzz_1e21_V_per_m2": 8.48, "asymmetry": 0.77, "isotope": "17O", "quadrupole_coupling_size_MHz": 5.25, "highest_NQR_line_MHz": 1.44}, "O5": {"Vzz_1e21_V_per_m2": 11.0, "asymmetry": 0.04, "isotope": "17O", "quadrupole_coupling_size_MHz": 6.79, "highest_NQR_line_MHz": 2.04}, "O6": {"Vzz_1e21_V_per_m2": 8.04, "asymmetry": 0.92, "isotope": "17O", "quadrupole_coupling_size_MHz": 4.98, "highest_NQR_line_MHz": 1.33}, "O7": {"Vzz_1e21_V_per_m2": 8.68, "asymmetry": 0.84, "isotope": "17O", "quadrupole_coupling_size_MHz": 5.37, "highest_NQR_line_MHz": 1.46}}}, "ground_state": {"method": "r²SCAN+U", "program": "dft", "energy_above_hull_meV_per_atom": 47, "magnetic_order": "ferromagnetic", "kind_of_order_is_decided_in_this_method": false}, "notes_on_the_results": {"notes": ["By Löwdin's projections, Mn1's d orbitals hold 5.00 electrons, and dxy + dx²−y² − (dxz + dyz)/2 − dz² is +0.03, with z along the axis of Vzz; Mn2's d orbitals hold 4.97 electrons, and dxy + dx²−y² − (dxz + dyz)/2 − dz² is +0.37, with z along the axis of Vzz. These counts move charge from anions to cations, so they compare only between sites with like neighbours, and to about 0.03 electron. A positive imbalance makes Vzz more positive, but uneven p orbitals, which aren't counted, often outweigh it.", "Where the asymmetry is near 1, Vzz's sign and axis say little.", "The remaining notes are on the crystal's structure and ground state.", "The magnetic order is undecided, since the lowest states are too close to rank with confidence.", "The electrons with a U may settle in several states, and this is the lowest that a search found in this cell."]}, "run_times": {"this_property": ["r²SCAN+U single point with electric field gradients (56 atoms, 64 k-points, spin-polarised): 2.9 min on 16 vCPUs (Intel Xeon).", "r²SCAN+U single point (56 atoms, 64 k-points, spin-polarised): 2.1 min on 16 vCPUs (Intel Xeon).", "Together these used 80 vCPU-minutes."]}}